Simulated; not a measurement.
{"formula": "BiSb3Te6", "space_group": "Cm", "property": "dielectric response", "method": {"name": "r²SCAN perturbation theory for the field, and r²SCAN+rVV10 finite displacements for the vibrations, at 0 K", "program": "dft", "known_error": "In our tests of r²SCAN on salts of Pb or Bi, without spin–orbit coupling, the static permittivity was typically 17% from the measured one and up to 68% (12 crystals), and the electronic permittivity was typically 26% too low where it was over 10 (6 crystals)."}, "notes": ["r²SCAN can greatly overstate the polar distortion of a salt of Pb or Bi, and the frequencies and the static permittivity may then be well off.", "The indices and the reflectance, at normal incidence, hold well below the gap and above the vibrations, and the polarisability is by Clausius and Mossotti's relation. A single permittivity is a mean over directions, and the single index and the reflectance follow from the mean electronic permittivity. The principal indices are listed lowest first, and the birefringence is their spread.", "Tensors have x along a and y in the plane of a and b, and a Born tensor is that of the atom at its site's listed position, with a row for each direction of the field. An element's sites are numbered in the structure's order.", "The listed frequencies are harmonic, at Γ and transverse, with each degenerate set given once. Stability away from Γ wasn't calculated.", "The static permittivity is for a cell that keeps its shape, so it leaves out any part from a piezoelectric strain.", "The remaining notes are on the crystal's structure and ground state.", "The ground state's two gaps alone don't show whether spin–orbit coupling has inverted the bands.", "Without spin–orbit coupling, the gap in r²SCAN+rVV10 of a compound of Pb, Bi or Po can be far wider than the real one, as it is in PbTe and Bi₂Te₃.", "With spin–orbit coupling a gap in r²SCAN+rVV10 is usually too narrow, unless the bands are inverted, so it needn't be nearer the real one than the gap without."], "caution": "Some of these results are doubtful; see the notes after them.", "structure": {"cell": {"a": 20.88, "b": 4.313, "c": 7.473, "beta": 96.87}, "sites": [["Bi", "2a", 0, 0, 0], ["Sb", "2a", 0.1931, 0, 0.3981], ["Sb", "2a", 0.4961, 0, 0.5022], ["Sb", "2a", 0.6881, 0, 0.8981], ["Te", "2a", 0.095, 0, 0.6962], ["Te", "2a", 0.2715, 0, 0.0896], ["Te", "2a", 0.4147, 0, 0.7988], ["Te", "2a", 0.5965, 0, 0.2028], ["Te", "2a", 0.7718, 0, 0.5937], ["Te", "2a", 0.9153, 0, 0.3132]], "relaxed_in": "r²SCAN+rVV10", "starting_structure": "a calculated one from the Alexandria database"}, "values": {"static_permittivity": 122, "electronic_permittivity": 33.2, "ionic_permittivity": 88.8, "refractive_index": 5.77, "principal_refractive_indices": [4.81, 6.159, 6.217], "birefringence": 1.407, "reflectance_below_the_gap": 0.496, "electronic_polarisability_Å3_per_formula_unit": 73.0, "static_permittivity_tensor": [[30.4, 0, -14.7], [0, 178, 0], [-14.7, 0, 158]], "electronic_permittivity_tensor": [[23.3, 0, -1.5], [0, 38.6, 0], [-1.5, 0, 37.8]], "born_charges_e": [{"site": "Bi", "mean": 6.7, "tensor": [[3.51, 0, -0.49], [0, 7.95, 0], [-0.54, 0, 8.64]]}, {"site": "Sb1", "mean": 6.6, "tensor": [[2.76, 0, -0.66], [0, 8.55, 0], [-0.57, 0, 8.5]]}, {"site": "Sb2", "mean": 6.53, "tensor": [[3.32, 0, -0.54], [0, 8.79, 0], [-0.61, 0, 7.49]]}, {"site": "Sb3", "mean": 7.14, "tensor": [[3.4, 0, -0.69], [0, 9.05, 0], [-0.82, 0, 8.96]]}, {"site": "Te1", "mean": -5.74, "tensor": [[-4.39, 0, 0.14], [0, -6.54, 0], [0.19, 0, -6.28]]}, {"site": "Te2", "mean": -4.03, "tensor": [[-1.18, 0, 0.45], [0, -5.46, 0], [0.44, 0, -5.44]]}, {"site": "Te3", "mean": -3.73, "tensor": [[-1.3, 0, 0.41], [0, -4.69, 0], [0.51, 0, -5.21]]}, {"site": "Te4", "mean": -5.7, "tensor": [[-4.41, 0, 0.28], [0, -6.31, 0], [0.2, 0, -6.39]]}, {"site": "Te5", "mean": -3.83, "tensor": [[-0.67, 0, 0.63], [0, -5.46, 0], [0.69, 0, -5.35]]}, {"site": "Te6", "mean": -3.94, "tensor": [[-1.05, 0, 0.48], [0, -5.87, 0], [0.5, 0, -4.91]]}], "infrared_active_frequencies_cm-1": [33, 43, 45, 46, 59, 60, 62, 63, 67, 70, 75, 77, 85, 99, 100, 101, 103, 105, 106, 108, 112, 113, 114, 131, 148, 153, 167], "permittivity_that_each_adds": [0.14, 0.34, 0.01, 0.01, 13.1, 25.8, 6.92, 15.1, 1.11, 16.6, 4.78, 2.03, 0.39, 0.0, 0.0, 0.03, 0.01, 0.19, 0.19, 0.35, 0.54, 0.04, 0.21, 0.04, 0.54, 0.26, 0.04], "other_optical_frequencies_cm-1": [], "highest_polar_longitudinal_frequency_cm-1": 168}, "ground_state": {"method": "r²SCAN+rVV10", "program": "dft", "energy_above_hull_meV_per_atom": 0, "magnetic_order": "none"}, "notes_on_the_results": {"notes": ["Light that passes straight through the layers has indices of 6.158 and 6.217, which differ by 0.059. The least direct gap is only 0.37 eV in r²SCAN, whose gaps are usually too narrow, and spin–orbit coupling is left out, so the electronic permittivity and the figures that follow from it may be far off.", "For a field straight across the layers the static permittivity is 28.7. Of the 88.8 that the ions add to the mean permittivity, 25.8 comes from the vibration at 60 cm⁻¹ (kinetic energy 51% Sb, 38% Te and 11% Bi), 16.6 from that at 70 cm⁻¹ (55% Te and 42% Sb) and 15.1 from that at 63 cm⁻¹ (49% Sb and 49% Te). The lowest vibration that adds 0.1 or more is at 33 cm⁻¹ (51% Sb, 25% Bi and 24% Te), and adds 0.14. The polar vibrations' mean frequency, weighted by what each adds and taken over inverse squares, is 64 cm⁻¹.", "The lowest optical vibration's kinetic energy is 51% Sb, 25% Bi and 24% Te, and the highest one's 57% Sb and 38% Te.", "Spin–orbit coupling more than halves the gap in r²SCAN+rVV10, so these values, which leave it out, may be far off."]}, "run_times": {"this_property": ["r²SCAN+rVV10 finite-difference Γ-point phonons with their ground state (10 atoms, 135 k-points): 4.7 min on 16 vCPUs (AMD EPYC).", "r²SCAN DFPT permittivity and Born charges with their ground state (10 atoms, 135 k-points, 675-point k-mesh for the density and further k-points of its own for the field's response): 6.2 min on 16 vCPUs (AMD EPYC).", "Together these used 2.9 vCPU-hours."]}}